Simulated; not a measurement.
{"formula": "V2PdPt9", "space_group": "P4/mmm", "property": "magnetic ground state among collinear orders", "method": {"name": "r²SCAN", "program": "dft", "known_error": "On metals of V to Ni other than oxides and halides in our tests, it told rightly whether a magnet has a net moment or is an antiferromagnet in 82 of 96, made strong magnets' net moments 14% too large on average, and gave moments to 13 of 22 that have no magnetic order. Its competing phases and elements may have used any of our builds. Put on one zero, their energies agreed within 0.13 meV per atom in nine of ten, but about one magnetic run in fifty ended in another state."}, "notes": ["The moments are spins alone, and a site's is that within a sphere whose radius is about 0.4 of its atom's shortest bond.", "A label such as Pt3 counts that element's sites, in the structure's order.", "The values with spin–orbit coupling rest on a further run, with no atom moved and the spins started along c. All the others leave it out.", "Plain r²SCAN's moments in the antiferromagnetic metals that we tested were about right where the measured ones are large, but 1 to 2 μB too high where those are about 2 μB or less. Plain r²SCAN also gives moments, small or large, to many metals that have no magnetic order."], "caution": "Some of these results are doubtful; see the notes after them.", "values": {"magnetic_order": "antiferromagnetic", "kind_of_order_is_decided_in_this_method": true, "net_moment_μB_per_formula_unit": 0.0, "site_moments_μB": {"V": [1.38, -1.38], "Pt3": [0.04, -0.04], "Pt4": [0.03, -0.03]}, "with_spin_orbit": {"sizes_of_spin_moments_μB": {"V": 1.37}}, "without_it_on_the_same_k_points": {"sizes_of_spin_moments_μB": {"V": 1.37}}, "list_of_orders": [{"order": "the ground state's order (spins opposed in none of the V–V pairs at 3.89 Å, all at 4.06 Å and all at 7.73 Å)", "energy_meV_per_magnetic_atom": -14.8}, {"order": "spins opposed in none of the V–V pairs at 3.89 Å, none at 4.06 Å and all at 7.73 Å", "energy_meV_per_magnetic_atom": -10.8}, {"order": "parallel spins", "energy_meV_per_magnetic_atom": 0}, {"order": "spins opposed in none of the V–V pairs at 3.89 Å, all at 4.06 Å and none at 7.73 Å", "energy_meV_per_magnetic_atom": 1.4}, {"order": "spins opposed in all of the V–V pairs at 3.89 Å, all at 4.06 Å and all at 7.73 Å", "energy_meV_per_magnetic_atom": 7.5}]}, "structure": {"cell": {"a": 3.892, "c": 11.783}, "sites": [["V", "2g", 0, 0, 0.3274], ["Pd", "1a", 0, 0, 0], ["Pt", "1c", 0.5, 0.5, 0], ["Pt", "2e", 0, 0.5, 0.5], ["Pt", "2h", 0.5, 0.5, 0.337], ["Pt", "4i", 0, 0.5, 0.1735]], "relaxed_in": "r²SCAN", "starting_structure": "a calculated one from the Alexandria database"}, "ground_state": {"method": "r²SCAN", "program": "dft", "energy_above_hull_meV_per_atom": 0}, "notes_on_the_results": {"notes": ["By their coarse meshes of k-points, the list's energies can be several meV off.", "Spins are parallel out to 3.89 Å, and opposed in all of the V–V pairs at 4.07 Å and in none at 5.50 Å. The spins form alternating (001) layers, 4.1 to 7.7 Å apart.", "This is the lowest state found from 13 collinear starts. The list's distances and energies, per V, are from rougher runs with fewer k-points, on the structure relaxed from parallel spins. With the two compared states relaxed and with the full k-points, this state lies 13.8 meV per V below parallel spins. The list leaves out further states, from +14.0 up."]}}